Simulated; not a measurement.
{"material": "Sr(001) on TiC(001) (rock salt structure)", "family": "metal films on conducting carbides and nitrides", "design": {"metal": "Sr(001)", "substrate": "TiC(001)"}, "interface": "Sr(001) on TiC(001) (rock salt structure)", "metal_structure": "fcc", "model": "A clean film on a clean face, at 0 K. It is strained to a common cell with at least six of its atoms to a layer, and never to a smaller one or a multiple of that, even where the two lattices match, so it usually meets the face at many different sites. The work of adhesion is the work to part them, or twice the metal's surface energy if that is less. The contact angle follows from it by the Young–Dupré equation.", "method": "r²SCAN+rVV10 with PAW at 450 eV, in the DFT code. The learned potential PET-MAD searched for the face's reconstruction and the film's placing, and DFT relaxed the lowest that it found, with the ceramic's lower half held and the film's outer layers rigid. There is no dipole correction. Each material's crystal and surface energy, and an insulator's band edges, were calculated once beforehand, and aren't among this design's timed runs.", "check_against_measurements": {"summary": "The work of adhesion was compared with published wetting, mostly read at second hand (Samsonov 1980, Xiao 1996, Nicholas 1998, Frage 2002, and others). Nearly all is of liquid drops, whose works were divided by 0.78, the median ratio of the liquids' measured tensions to the calculated surface energies. Only six pairs on these crystals were scored, too few for a verdict. Changes between Ag, Cu, Co and Ni on TiN were 0.89 J/m² off, against 1.68 for predicting none. The one change of substrate was 2.7 J/m² off, against a single doubtful angle for Co on ZrN, so the least change is supported only for a change of metal. On TiN and TiC, Ag, Cu, Co and Sn came out 0.5 to 1.2 J/m² too high. Pairs that reacted in the laboratory or were disputed were left out, though some are allowed here, such as Co on TiC. The angle was not scored, and the height is unchecked. Those six are all on the rock salt structure. Two that were found later, Cu on Mo₂C and Ag on Ti₂SnC, were missed by 0.1 and 0.2 J/m². The second was calculated to wet fully, so its value is just twice silver's surface energy. The other structures are unchecked, as are films of Sb, Bi and compounds.", "properties": {"work of adhesion": {"bar": "missed, with an error in a change of 1.30 J/m² where at most 0.45 was allowed, on 4 independent changes where 8 were needed", "least_change_taken_as_resolved": "1.5 J/m²"}}}, "work_of_adhesion_J_per_m2": 0.84, "work_to_part_J_per_m2": 1.28, "work_to_part_before_sides_relax_J_per_m2": 1.42, "work_to_part_by_PET_MAD_J_per_m2": 1.28, "contact_angle_degrees": 0, "metal_surface_energy_J_per_m2": 0.42, "ceramic_surface_energy_mean_of_both_faces_J_per_m2": 2.1, "first_layer_above_highest_ceramic_atom_angstrom": 2.58, "first_layer_to_nearest_ceramic_atom": {"Sr–C": {"least_angstrom": 2.69, "mean_angstrom": 2.82}, "Sr–Ti": {"least_angstrom": 2.9, "mean_angstrom": 3.16}}, "area_angstrom2": 112.0, "film_principal_strains": [0.0685, -0.0502], "angle_as_laid_between_film_shortest_in_plane_bond_and_face_shortest_repeat_degrees": 26.6, "k_mesh": [3, 2, 1], "structure_relaxed_by_PET_MAD": {"cell_angstrom": [[-9.166, 0.0, 0.0], [-3.055, -12.221, 0.0], [0.0, 0.0, 29.48]], "elements": ["C", "C", "C", "C", "C", "C", "C", "C", "C", "C", "C", "C", "Ti", "Ti", "Ti", "Ti", "Ti", "Ti", "Ti", "Ti", "Ti", "Ti", "Ti", "Ti", "C", "C", "C", "C", "C", "C", "C", "C", "C", "C", "C", "C", "Ti", "Ti", "Ti", "Ti", "Ti", "Ti", "Ti", "Ti", "Ti", "Ti", "Ti", "Ti", "C", "C", "C", "C", "C", "C", "C", "C", "C", "C", "C", "C", "Ti", "Ti", "Ti", "Ti", "Ti", "Ti", "Ti", "Ti", "Ti", "Ti", "Ti", "Ti", "C", "C", "C", "C", "C", "C", "C", "C", "C", "C", "C", "C", "Ti", "Ti", "Ti", "Ti", "Ti", "Ti", "Ti", "Ti", "Ti", "Ti", "Ti", "Ti", "Sr", "Sr", "Sr", "Sr", "Sr", "Sr", "Sr", "Sr", "Sr", "Sr", "Sr", "Sr", "Sr", "Sr", "Sr", "Sr", "Sr", "Sr", "Sr", "Sr", "Sr", "Sr", "Sr", "Sr"], "positions_angstrom": [[-7.638, -7.639, 5.5], [-7.638, -4.584, 5.5], [-7.638, -1.529, 5.5], [-4.583, -7.639, 5.5], [-4.583, -4.584, 5.5], [-4.583, -1.529, 5.5], [-7.638, -10.695, 5.5], [-10.693, -7.639, 5.5], [-1.527, -4.584, 5.5], [-1.527, -1.529, 5.5], [-4.583, -10.695, 5.5], [-10.693, -10.695, 5.5], [-9.166, -9.166, 5.599], [-9.166, -6.111, 5.599], [-9.166, -3.056, 5.599], [-6.11, -9.166, 5.599], [-6.11, -6.111, 5.599], [-6.11, -3.056, 5.599], [-6.11, -0.0, 5.599], [-3.055, -9.166, 5.599], [-3.055, -6.111, 5.599], [-3.055, -3.056, 5.599], [-3.055, -0.0, 5.599], [-9.166, -0.0, 5.599], [-9.166, -9.166, 7.687], [-9.166, -6.111, 7.687], [-9.166, -3.055, 7.687], [-6.111, -9.166, 7.687], [-6.111, -6.111, 7.687], [-6.111, -3.055, 7.687], [-6.111, 0.0, 7.687], [-3.055, -9.166, 7.687], [-3.055, -6.111, 7.687], [-3.055, -3.055, 7.687], [-3.055, 0.0, 7.687], [0.0, 0.0, 7.687], [-7.638, -7.638, 7.687], [-7.638, -4.583, 7.687], [-7.638, -1.528, 7.687], [-4.583, -7.638, 7.687], [-4.583, -4.583, 7.687], [-4.583, -1.528, 7.687], [-7.638, -10.694, 7.687], [-10.694, -7.638, 7.687], [-1.528, -4.583, 7.687], [-1.528, -1.528, 7.687], [-4.583, -10.694, 7.687], [-10.694, -10.694, 7.687], [-7.642, -7.642, 9.854], [-7.636, -4.587, 9.862], [-7.637, -1.526, 9.868], [-4.579, -7.638, 9.864], [-4.584, -4.588, 9.87], [-4.58, -1.532, 9.824], [-7.637, -10.698, 9.872], [-10.695, -7.639, 9.864], [-1.522, -4.582, 9.854], [-1.526, -1.528, 9.88], [-4.587, -10.697, 9.836], [-10.694, -10.7, 9.866], [-9.168, -9.172, 9.812], [-9.166, -6.111, 9.812], [-9.161, -3.044, 9.815], [-6.117, -9.159, 9.812], [-6.102, -6.11, 9.813], [-6.118, -3.059, 9.812], [-6.108, 0.01, 9.814], [-3.046, -9.165, 9.814], [-3.06, -6.107, 9.813], [-3.046, -3.06, 9.812], [-3.052, -0.0, 9.804], [-0.002, -0.008, 9.817], [-9.177, -9.166, 12.142], [-9.169, -6.108, 12.096], [-9.151, -3.053, 12.147], [-6.108, -9.145, 12.091], [-6.114, -6.125, 12.142], [-6.116, -3.04, 12.111], [-9.144, -12.226, 12.123], [-3.053, -9.181, 12.098], [-3.049, -6.094, 12.15], [-3.06, -3.065, 12.1], [-6.116, -12.223, 12.173], [-3.071, -12.21, 12.143], [-7.66, -7.65, 11.885], [-7.628, -4.607, 11.902], [-7.617, -1.509, 11.917], [-4.564, -7.651, 11.912], [-4.591, -4.574, 11.928], [-4.573, -1.554, 11.818], [-7.628, -10.696, 11.936], [-10.699, -7.624, 11.91], [-1.497, -4.569, 11.88], [-1.537, -1.529, 11.953], [-4.604, -10.669, 11.841], [-10.705, -10.705, 11.914], [-11.814, -5.389, 14.715], [-8.459, -3.071, 14.737], [-13.901, -0.951, 14.615], [-13.158, -11.331, 14.657], [-9.581, -9.201, 14.757], [-15.434, -6.881, 14.715], [-14.594, -4.067, 17.864], [-11.058, -2.037, 17.893], [-7.453, -0.035, 17.89], [-16.081, -10.238, 17.879], [-12.551, -8.196, 17.871], [-8.99, -6.135, 17.916], [-11.797, -5.12, 20.947], [-8.233, -3.083, 20.947], [-13.834, -1.046, 20.947], [-13.325, -11.23, 20.947], [-9.76, -9.194, 20.947], [-15.362, -7.157, 20.947], [-14.598, -4.102, 23.98], [-11.034, -2.065, 23.98], [-7.469, -0.028, 23.98], [-16.126, -10.212, 23.98], [-12.561, -8.175, 23.98], [-8.997, -6.138, 23.98]]}, "structure_relaxed_by_DFT": {"cell_angstrom": [[-9.166, 0.0, 0.0], [-3.055, -12.221, 0.0], [0.0, 0.0, 29.48]], "elements": ["C", "C", "C", "C", "C", "C", "C", "C", "C", "C", "C", "C", "Ti", "Ti", "Ti", "Ti", "Ti", "Ti", "Ti", "Ti", "Ti", "Ti", "Ti", "Ti", "C", "C", "C", "C", "C", "C", "C", "C", "C", "C", "C", "C", "Ti", "Ti", "Ti", "Ti", "Ti", "Ti", "Ti", "Ti", "Ti", "Ti", "Ti", "Ti", "C", "C", "C", "C", "C", "C", "C", "C", "C", "C", "C", "C", "Ti", "Ti", "Ti", "Ti", "Ti", "Ti", "Ti", "Ti", "Ti", "Ti", "Ti", "Ti", "C", "C", "C", "C", "C", "C", "C", "C", "C", "C", "C", "C", "Ti", "Ti", "Ti", "Ti", "Ti", "Ti", "Ti", "Ti", "Ti", "Ti", "Ti", "Ti", "Sr", "Sr", "Sr", "Sr", "Sr", "Sr", "Sr", "Sr", "Sr", "Sr", "Sr", "Sr", "Sr", "Sr", "Sr", "Sr", "Sr", "Sr", "Sr", "Sr", "Sr", "Sr", "Sr", "Sr"], "positions_angstrom": [[-7.638, -7.639, 5.5], [-7.638, -4.584, 5.5], [-7.638, -1.529, 5.5], [-4.583, -7.639, 5.5], [-4.583, -4.584, 5.5], [-4.583, -1.529, 5.5], [-7.638, -10.695, 5.5], [-10.693, -7.639, 5.5], [-1.527, -4.584, 5.5], [-1.527, -1.529, 5.5], [-4.583, -10.695, 5.5], [-10.693, -10.695, 5.5], [-9.166, -9.166, 5.599], [-9.166, -6.111, 5.599], [-9.166, -3.056, 5.599], [-6.11, -9.166, 5.599], [-6.11, -6.111, 5.599], [-6.11, -3.056, 5.599], [-6.11, -0.0, 5.599], [-3.055, -9.166, 5.599], [-3.055, -6.111, 5.599], [-3.055, -3.056, 5.599], [-3.055, -0.0, 5.599], [-9.166, -0.0, 5.599], [-9.166, -9.166, 7.687], [-9.166, -6.111, 7.687], [-9.166, -3.055, 7.687], [-6.111, -9.166, 7.687], [-6.111, -6.111, 7.687], [-6.111, -3.055, 7.687], [-6.111, 0.0, 7.687], [-3.055, -9.166, 7.687], [-3.055, -6.111, 7.687], [-3.055, -3.055, 7.687], [-3.055, 0.0, 7.687], [0.0, 0.0, 7.687], [-7.638, -7.638, 7.687], [-7.638, -4.583, 7.687], [-7.638, -1.528, 7.687], [-4.583, -7.638, 7.687], [-4.583, -4.583, 7.687], [-4.583, -1.528, 7.687], [-7.638, -10.694, 7.687], [-10.694, -7.638, 7.687], [-1.528, -4.583, 7.687], [-1.528, -1.528, 7.687], [-4.583, -10.694, 7.687], [-10.694, -10.694, 7.687], [-7.642, -7.641, 9.846], [-7.635, -4.584, 9.853], [-7.638, -1.524, 9.857], [-4.577, -7.636, 9.86], [-4.587, -4.585, 9.866], [-4.581, -1.53, 9.826], [-7.637, -10.693, 9.865], [-10.697, -7.638, 9.856], [-1.524, -4.579, 9.844], [-1.528, -1.529, 9.87], [-4.588, -10.693, 9.831], [-10.693, -10.696, 9.856], [-9.169, -9.171, 9.816], [-9.166, -6.112, 9.801], [-9.162, -3.048, 9.816], [-6.117, -9.162, 9.806], [-6.104, -6.111, 9.817], [-6.116, -3.062, 9.803], [-6.11, 0.008, 9.81], [-3.05, -9.162, 9.804], [-3.06, -6.11, 9.817], [-3.051, -3.059, 9.808], [-3.054, -0.001, 9.804], [-0.002, -0.006, 9.815], [-9.173, -9.164, 12.107], [-9.17, -6.11, 12.073], [-9.154, -3.061, 12.112], [-6.104, -9.151, 12.078], [-6.12, -6.124, 12.111], [-6.116, -3.038, 12.104], [-9.145, -12.229, 12.1], [-3.056, -9.188, 12.098], [-3.044, -6.1, 12.12], [-3.064, -3.064, 12.086], [-6.115, -12.225, 12.141], [-3.07, -12.21, 12.106], [-7.651, -7.647, 11.877], [-7.632, -4.596, 11.894], [-7.625, -1.51, 11.904], [-4.57, -7.65, 11.914], [-4.592, -4.574, 11.932], [-4.581, -1.54, 11.822], [-7.632, -10.692, 11.935], [-10.698, -7.631, 11.904], [-1.51, -4.57, 11.868], [-1.533, -1.532, 11.949], [-4.598, -10.682, 11.834], [-10.702, -10.705, 11.906], [-11.777, -5.32, 14.728], [-8.395, -3.028, 14.743], [-13.872, -0.985, 14.667], [-13.184, -11.274, 14.679], [-9.606, -9.221, 14.763], [-15.433, -6.919, 14.73], [-14.601, -4.082, 17.876], [-11.059, -2.035, 17.875], [-7.457, -0.031, 17.878], [-16.093, -10.236, 17.879], [-12.562, -8.178, 17.879], [-9.001, -6.129, 17.918], [-11.798, -5.12, 20.94], [-8.234, -3.083, 20.94], [-13.835, -1.046, 20.94], [-13.326, -11.231, 20.94], [-9.762, -9.194, 20.94], [-15.363, -7.157, 20.94], [-14.599, -4.102, 23.973], [-11.035, -2.065, 23.973], [-7.47, -0.028, 23.973], [-16.127, -10.212, 23.973], [-12.562, -8.175, 23.973], [-8.998, -6.138, 23.973]]}, "work_of_adhesion_is_capped": "The calculated work to part is larger than the metal's own work of cohesion, so the work of adhesion is the latter. The work to part is the interface's, and a margin of under about 0.1 J/m² doesn't settle which would break first.", "run_times": ["search of a film's placings with PET-MAD (120 atoms): 60 s on 16 vCPUs (Intel Xeon).", "r²SCAN+rVV10 relaxation of a slab, 5 runs (24 to 120 atoms): 29 to 194 s each on 16 vCPUs (AMD EPYC, Intel Xeon)."]}